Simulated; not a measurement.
{"formula": "CsSn2(AsO4)3", "space_group": "R-3c", "property": "effective masses", "method": {"name": "r²SCAN without spin–orbit coupling or phonons, as the bare bands' conductivity masses, averaged over each edge's carriers at 300 K", "program": "The DFT code and BoltzTraP2 26.3.1", "known_error": "We have no test on bands as narrow as its holes', whose masses depend strongly on the functional, and whose real carriers often hop as small polarons, while in our tests the electrons' masses of 12 semiconductors were 8% off HSE06's."}, "notes": ["A carrier's mass is the harmonic mean over directions.", "The distance to the next band is the least at one k-point, among the states within 0.1 eV of the edge.", "A density-of-states mass gives the effective density of states at 300 K, and can lie under the conductivity mass where a band isn't parabolic.", "The remaining notes are on the crystal's structure and ground state.", "The gap in r²SCAN is typically 20 to 30% too narrow, by our tests."], "structure": {"cell": {"a": 8.7, "c": 25.483}, "sites": [["Cs", "6b", 0, 0, 0], ["Sn", "12c", 0, 0, 0.153], ["As", "18e", 0.2766, 0, 0.25], ["O", "36f", 0.0355, 0.1967, 0.8974], ["O", "36f", 0.0856, 0.2199, 0.1991]], "relaxed_in": "r²SCAN", "starting_structure": "a calculated one from the Materials Cloud three-dimensional crystals database, as copied in the data set Massive Atomic Diversity"}, "values": {"electron_mass_mₑ": 0.35, "electron_masses_by_direction_mₑ": {"in the ab plane": 0.36, "along c": 0.34}, "electron_density_of_states_mass_mₑ": 0.35, "effective_density_of_conduction_states_at_300_K_per_cm3": 5.1e+18, "conduction_bottom_at": "Γ", "distance_to_the_next_conduction_band_eV": 1.93, "hole_mass_mₑ": 14, "hole_masses_by_direction_mₑ": {"in the ab plane": 12, "along c": 21}, "hole_density_of_states_mass_mₑ": 11, "effective_density_of_valence_states_at_300_K_per_cm3": 9.1e+20, "valence_top_at": "Γ", "distance_to_the_next_valence_band_eV": 0.0}, "ground_state": {"method": "r²SCAN", "program": "dft", "energy_above_hull_meV_per_atom": 0, "magnetic_order": "none"}, "run_times": {"this_property": ["r²SCAN single point with band energies, 6 runs (36 atoms, 25 k-points): from 11 s (bands at 27 k-points) to 1.8 min (bands at 320 k-points) on 16 vCPUs (AMD EPYC), summing to 4.5 min.", "BoltzTraP2, band interpolation and Boltzmann transport (36 atoms, 13 bands, 269 irreducible k-points): 10 s on 4 vCPUs (AMD EPYC).", "Together these used 72 vCPU-minutes."]}}